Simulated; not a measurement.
{"formula": "Nb2S", "space_group": "P4/nmm", "property": "relaxed structure and formation energy", "method": {"name": "r²SCAN+rVV10", "program": "dft", "known_error": "On layered crystals in our tests, it missed measured formation enthalpies by 0.08 eV per atom and volumes by 1.9% on average. Its competing phases and elements may have used any of our builds. Put on one zero, their energies agreed within 0.13 meV per atom in nine of ten, but about one magnetic run in fifty ended in another state."}, "notes": ["The hull is built from a list of measured and predicted phases of these elements, in the same method. Most of those were relaxed by a learned potential and then loosely by DFT, which in a few left the potential's cell as it was.", "In our tests the cohesive energies of 22 transition metals missed by 0.4 eV per atom on average, and a compound carries its elements' errors in proportion.", "The states at the Fermi level are averaged over about 0.1 eV.", "A label such as Nb1 counts that element's sites, in the structure's order.", "The formation energy is relative to bcc Nb and orthorhombic S₈."], "caution": "Some of these results are doubtful; see the notes after them.", "structure": {"origin_choice": 2, "cell": {"a": 3.337, "c": 9.249}, "sites": [["Nb", "2c", 0.25, 0.25, 0.0832], ["Nb", "2c", 0.25, 0.25, 0.729], ["S", "2c", 0.25, 0.25, 0.3704]], "relaxed_in": "r²SCAN+rVV10", "before_relaxation": {"source": "a guess, made by putting other elements into a structure that a learned potential had relaxed, and scaling its cell", "space_group": "P4/nmm", "origin_choice": 2, "cell": {"a": 3.277, "c": 10.28}, "sites": [["Nb", "2c", 0.25, 0.25, 0.0702], ["Nb", "2c", 0.25, 0.25, 0.786], ["S", "2c", 0.25, 0.25, 0.349]]}}, "values": {"formation_energy_eV_per_atom": -0.789, "energy_above_hull_meV_per_atom": 33, "cohesive_energy_eV_per_atom": 6.33, "band_gap_eV": 0.0, "states_at_fermi_level_per_eV_per_atom": 0.68, "unenhanced_sommerfeld_coefficient_mJ_per_K2_per_mol_of_atoms": 1.6, "density_g_per_cm3": 7.03, "volume_Å3_per_atom": 17.16, "magnetic_order": "none", "dimensions_of_bonding": 3, "is_polar": false, "nearest_neighbours_Å": {"Nb–S": 2.53}, "neighbours": {"Nb1": "1 S at 2.66 Å and 13 Nb at 2.82 to 3.34 Å", "Nb2": "5 S (4 at 2.53 and 1 at 3.32 Å) and 9 Nb (4 at 2.93, 1 at 3.28 and 4 at 3.34 Å)", "S": "6 Nb (4 at 2.53, 1 at 2.66 and 1 at 3.32 Å)"}, "lowest_mixture_of_other_formulas": [{"formula": "Nb14S5", "space_group": "Pnma", "share_of_atoms": 0.772, "formation_energy_eV_per_atom": -0.677, "structure_is_from": "the Materials Project"}, {"formula": "Nb3S4", "space_group": "P6_3/m", "share_of_atoms": 0.228, "formation_energy_eV_per_atom": -1.313, "structure_is_from": "the Materials Project"}], "energy_above_that_mixture_meV_per_atom": 33}, "notes_on_the_results": {"notes": ["DFT reaches this structure both by itself and after a learned potential has taken the relaxation's first steps. No distortion of lower symmetry was looked for, except any that an order of spins or orbitals brings, so the crystal may be unstable against one.", "The crystal's relaxation moved far from the starting structure.", "Through its 1 S, Nb1 shares corners with 5 Nb (Nb–S–Nb 69 to 180°). Through its 5 S, Nb2 shares edges with 8 Nb, and corners with 9 Nb (Nb–S–Nb 69 to 180°).", "The strongest bonds, judged by their lengths, form layers, but the longer bonds between those, of which the shortest is Nb–S at 3.32 Å, add up to enough for the network to count as three-dimensional. They wouldn't if all were about 0.1 Å longer, so calling it three-dimensional says little about how firmly the layers hold.", "Another structure of this formula, one built by analogy in space group C2/m, lies 9 meV per atom below the crystal. That structure has a formation energy of −0.798 eV per atom and 17.5 Å³ per atom, and is listed with 12 atoms in its primitive cell. On its own mesh of k-points, that structure's gap is zero in r²SCAN+rVV10.", "No lower state came from starting with parallel or opposed spins."]}, "run_times": {"relaxation_and_ground_state": ["The learned potential PET-MAD, first guess at the structure, which DFT may not use (6 atoms): 12 s on 4 vCPUs (AMD EPYC).", "r²SCAN+rVV10 single point, 10 runs: from 6 s (6 atoms, 384 k-points, light settings) to 18 s (12 atoms, 162 k-points, spin-polarised, light settings) on 4 vCPUs (AMD EPYC), summing to 1.7 min.", "r²SCAN+rVV10 single point, 2 runs (12 atoms, 192 k-points, spin-polarised, light settings): 10 s each on 16 vCPUs (AMD EPYC).", "r²SCAN+rVV10 relaxation, 5 runs (6 atoms): from 9 s (384 k-points, 2 steps) to 19 s (384 k-points, 9 steps) on 4 vCPUs (AMD EPYC), summing to 73 s.", "r²SCAN+rVV10 relaxation (6 atoms, 864 k-points, 7 steps): 17 s on 16 vCPUs (AMD EPYC).", "r²SCAN+rVV10 single point with band energies (6 atoms, 432 k-points, bands at 205 k-points): 17 s on 4 vCPUs (AMD EPYC).", "Together these used 23 vCPU-minutes."]}}